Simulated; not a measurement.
{"formula": "Li2TcGaH6", "space_group": "Cm", "property": "electric field gradients and quadrupole couplings", "method": {"name": "r²SCAN", "program": "dft", "known_error": "In our tests on 74 crystals, 83 quadrupole couplings of various elements lay typically 10% from the measured ones, and within 25% four times in five, though small ones can be far off."}, "notes": ["The gradients are for atoms at rest. Vzz is the tensor's principal value of largest size. A coupling is the size of eQVzz/h, for the isotope's tabulated quadrupole moment Q (Stone, IAEA, INDC(NDS)-0833, 2021). A site's number counts its element's sites in the structure's order.", "Our tests had no ²H.", "The remaining notes are on the crystal's structure and ground state.", "The gap in r²SCAN is typically 20 to 30% too narrow, by our tests."], "values": {"sites": {"Li": {"Vzz_1e21_V_per_m2": 0.21, "asymmetry": 0.5, "isotope": "7Li", "quadrupole_coupling_size_MHz": 0.207, "highest_NQR_line_MHz": 0.108}, "Tc": {"Vzz_1e21_V_per_m2": 4.3, "asymmetry": 0.63, "isotope": "99Tc", "quadrupole_coupling_size_MHz": 13.4, "highest_NQR_line_MHz": 2.16}, "Ga": {"Vzz_1e21_V_per_m2": -27.0, "asymmetry": 0.04, "Vzz_axis": "at 43° to the line to its nearest atom, an H", "isotope": "69Ga", "quadrupole_coupling_size_MHz": 111, "highest_NQR_line_MHz": 55.7}, "H1": {"Vzz_1e21_V_per_m2": 1.13, "asymmetry": 0.18, "isotope": "2H", "quadrupole_coupling_size_MHz": 0.078, "highest_NQR_line_MHz": 0.062}, "H2": {"Vzz_1e21_V_per_m2": 0.85, "asymmetry": 0.49, "isotope": "2H", "quadrupole_coupling_size_MHz": 0.058, "highest_NQR_line_MHz": 0.051}, "H3": {"Vzz_1e21_V_per_m2": 0.91, "asymmetry": 0.03, "isotope": "2H", "quadrupole_coupling_size_MHz": 0.063, "highest_NQR_line_MHz": 0.047}, "H4": {"Vzz_1e21_V_per_m2": 1.1, "asymmetry": 0.24, "isotope": "2H", "quadrupole_coupling_size_MHz": 0.076, "highest_NQR_line_MHz": 0.062}}}, "structure": {"cell": {"a": 5.083, "b": 8.958, "c": 4.802, "beta": 102.43}, "sites": [["Li", "4b", 0, 0.1679, 0], ["Tc", "2a", 0.4717, 0, 0.9517], ["Ga", "2a", 0.4137, 0, 0.4367], ["H", "2a", 0.1408, 0, 0.8305], ["H", "2a", 0.7221, 0, 0.7624], ["H", "4b", 0.1839, 0.3793, 0.1787], ["H", "4b", 0.3787, 0.1651, 0.7865]], "relaxed_in": "r²SCAN", "starting_structure": "a calculated one from the Alexandria database"}, "ground_state": {"method": "r²SCAN", "program": "dft", "energy_above_hull_meV_per_atom": 38, "magnetic_order": "none"}, "notes_on_the_results": {"notes": ["By Löwdin's projections, Ga's p orbital along the axis of Vzz holds 0.89 electrons, and the two across it 0.44 each on average. These counts move charge from anions to cations, so they compare only between sites with like neighbours, and to about 0.03 electron. In our tests such counts followed large changes of a gradient, but not always those of about 10%.", "The remaining notes are on the crystal's structure and ground state.", "The crystal's relaxation began in space group P1 with 10 atoms in the primitive cell, and ended within 0.03 Å of the higher symmetry of space group Cm."]}, "run_times": {"this_property": ["r²SCAN single point with electric field gradients (10 atoms, 378 k-points): 9 s on 16 vCPUs (Intel Xeon).", "r²SCAN single point (10 atoms, 378 k-points): 10 s on 16 vCPUs (Intel Xeon).", "Together these used 5.1 vCPU-minutes."]}}